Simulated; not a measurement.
{"formula": "MgZr4Ag", "space_group": "P4/mmm", "property": "plasma frequency and Fermi velocity", "method": {"name": "r²SCAN", "program": "The DFT code and BoltzTraP2 26.3.1", "known_error": "In our tests on 28 metals, its plasma frequencies missed the measured ones by 13% in the median and were mostly too high, most of all in the magnets Fe and FeSn, at 1.7 and 2.6 times the measured."}, "notes": ["BoltzTraP2 interpolated the bands from 2480 irreducible k-points. The sums over the Fermi surface are at 300 K, without spin–orbit coupling. The plasma frequency is Drude's, unscreened. All electrons are taken to have one mean free path λ, which isn't calculated. Correlations that make electrons heavier are left out."], "structure": {"cell": {"a": 3.165, "c": 13.353}, "sites": [["Mg", "1a", 0, 0, 0], ["Zr", "2g", 0, 0, 0.3474], ["Zr", "2h", 0.5, 0.5, 0.1836], ["Ag", "1d", 0.5, 0.5, 0.5]], "relaxed_in": "r²SCAN", "starting_structure": "a calculated one from the Alexandria database"}, "values": {"plasma_frequency_eV": 3.31, "rms_fermi_velocity_1e5_m_per_s": 3.55, "resistivity_times_mean_free_path_1e-16_ohm_m2": 18.0, "lowest_plasma_frequency_eV": 3.28, "highest_plasma_frequency_eV": 3.37, "resistivity_times_mean_free_path_along_best_axis_1e-16_ohm_m2": 16.7, "resistivity_times_mean_free_path_along_worst_axis_1e-16_ohm_m2": 21.2}, "ground_state": {"method": "r²SCAN", "program": "dft", "energy_above_hull_meV_per_atom": 33, "magnetic_order": "none"}, "notes_on_the_results": {"notes": ["The plasma frequency is 3.28 eV in the ab plane and 3.37 along c, with a root mean square of 3.31. On their own k-mesh, these sums have 0.74 states per eV and atom at the Fermi level.", "The resistivity times λ is 16.7 × 10⁻¹⁶ Ω m² in the ab plane and 21.2 along c, with a harmonic mean of 18.0."]}, "run_times": {"this_property": ["r²SCAN single point with band energies, 2 runs (6 atoms, 324 k-points): 10 s (bands at 77 k-points) and 11 s (bands at 162 k-points) on 4 vCPUs (AMD EPYC).", "r²SCAN single point with band energies, 8 runs (6 atoms, 324 k-points): from 8 s (bands at 390 k-points) to 17 s (bands at 1,240 k-points) on 16 vCPUs (AMD EPYC), summing to 91 s.", "BoltzTraP2, band interpolation and Boltzmann transport, 5 runs (6 atoms, 7 bands): from 4 s (162 irreducible k-points) to 50 s (2,480 irreducible k-points) on 4 vCPUs (AMD EPYC), summing to 75 s.", "Together these used 31 vCPU-minutes."]}}